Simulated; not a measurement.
{"formula": "Mg5TeSe4", "space_group": "I-4m2", "property": "Seebeck coefficient against doping and temperature", "of": {"carriers": "electrons"}, "method": {"name": "Boltzmann equation at a constant relaxation time, on HSE06's bands with spin–orbit coupling, as our own script fitted them to its levels and r²SCAN's", "program": "The DFT code and BoltzTraP2 26.3.1", "known_error": "In our only tests with gaps over 1 eV in r²SCAN, on three oxides and TiCoSb, whose gaps reach 2.2 eV, it fell short of all 14 measured coefficients, typically by a third. Our checks add no k-points between the lines that a note describes, so a value can occasionally be off by several times what they show, above all where many bands cross near an edge, as in a supercell."}, "notes": ["Each mass is that of one parabolic band with as many electrons and the same conductivity or Seebeck coefficient.", "The values without an axis are for grains of all orientations side by side.", "While one sign of carrier conducts, the coefficient depends on how the relaxation time changes with energy, and not on its length. The second set of values has scattering in proportion to the density of states, which in doped crystals missed measurements by more, nearly always falling short, and sometimes had the wrong sign.", "The highest power factor is sought among the dopings of 10¹⁷ to 10²¹ per cm³ that give the coefficient the carriers' own sign, and leave the Fermi level within 0.5 eV of the gap.", "Doping only moves the Fermi level in the static crystal's bands, which is crude at 10²¹ per cm³. Phonon drag and polarons are left out, and whether the crystal can be so doped or so heated isn't calculated.", "The remaining notes are on the crystal's structure and ground state.", "The gap in r²SCAN+rVV10 is typically 20 to 30% too narrow, by our tests."], "caution": "Some of these results are doubtful; see the notes after them.", "values": {"net_doping_per_cm3": [1e+18, 1e+19, 1e+20, 1e+21], "seebeck_coefficient_microvolt_per_K": {"300 K": [-297, -123, -32, null], "600 K": [-387, -198, -61, null], "900 K": [-441, -248, -90, null]}, "seebeck_coefficient_with_scattering_by_density_of_states_microvolt_per_K": {"300 K": [-251, -87, -12, null], "600 K": [-336, -151, -25, null], "900 K": [-386, -194, -41, null]}, "seebeck_coefficient_by_axis_microvolt_per_K": {"a": {"300 K": [-297, -124, -33, null], "600 K": [-388, -200, -67, null], "900 K": [-445, -252, -100, null]}, "c": {"300 K": [-296, -122, -28, null], "600 K": [-384, -196, -49, null], "900 K": [-433, -239, -66, null]}}, "conductivity_over_relaxation_time_1e18_per_ohm_m_s": {"300 K": [0.13, 1.2, 10, null], "600 K": [0.12, 1.2, 9.8, null], "900 K": [0.11, 1.1, 9.3, null]}, "conductivity_over_relaxation_time_by_axis_1e18_per_ohm_m_s": {"a": {"300 K": [0.13, 1.2, 10, null], "600 K": [0.12, 1.2, 10, null], "900 K": [0.11, 1.1, 9.9, null]}, "c": {"300 K": [0.13, 1.2, 9.6, null], "600 K": [0.12, 1.2, 9.0, null], "900 K": [0.11, 1.1, 8.1, null]}}, "fermi_level_above_the_conduction_band_bottom_eV": {"300 K": [-0.02, 0.07, 0.32, null], "600 K": [-0.1, 0.04, 0.31, null], "900 K": [-0.2, -0.01, 0.29, null]}, "conductivity_mass_in_electron_masses": {"300 K": [0.22, 0.23, 0.28, null], "600 K": [0.23, 0.24, 0.29, null], "900 K": [0.25, 0.25, 0.3, null]}, "seebeck_mass_in_electron_masses": {"300 K": [0.21, 0.22, 0.23, null], "600 K": [0.22, 0.22, 0.23, null], "900 K": [0.22, 0.22, 0.23, null]}, "highest_power_factor_over_relaxation_time_1e10_W_per_m_K2_s": {"300 K": 1.9, "600 K": 5.1, "900 K": 8.7}, "doping_at_that_power_factor_per_cm3": {"300 K": 9e+18, "600 K": 2e+19, "900 K": 4e+19}, "seebeck_coefficient_at_that_power_factor_microvolt_per_K": {"300 K": -133, "600 K": -138, "900 K": -145}, "gap_of_these_bands_eV": 2.73}, "structure": {"cell": {"a": 4.274, "c": 29.988}, "sites": [["Mg", "2a", 0, 0, 0], ["Mg", "4e", 0, 0, 0.1925], ["Mg", "4e", 0, 0, 0.4041], ["Te", "2c", 0, 0.5, 0.25], ["Se", "4f", 0, 0.5, 0.048], ["Se", "4f", 0, 0.5, 0.6441]], "relaxed_in": "r²SCAN+rVV10", "starting_structure": "a calculated one, made by putting other elements into a structure from the Materials Project or the Crystallography Open Database and relaxing it with the learned potential PET-OMat"}, "ground_state": {"method": "r²SCAN+rVV10", "program": "dft", "energy_above_hull_meV_per_atom": 30, "magnetic_order": "none"}, "notes_on_the_results": {"notes": ["The bands are r²SCAN's, corrected by a fit to HSE06's own levels at 36 k-points. Near the edges the fit misses a point that is left out of it by about 2 meV, on average.", "The bands have a gap of 2.73 eV, against a gap of 2.50 eV in r²SCAN with spin–orbit coupling.", "The sums count the calculated bands' states within 1.2 eV of the band edges, with BoltzTraP2's limit on the Fermi function's argument (fd._FD_XMAX) set to 60. For the second set, our script finds the mean squared velocity at each energy in bins of 0.005 meV, on up to eight randomly shifted k-meshes.", "BoltzTraP2 interpolated the bands from 580 k-points that symmetry leaves distinct, and misses further points near the edges by about 1 meV. The crystal's lattice planes lie up to 15.0 Å apart, so each k-point near a band edge was put on a line of 16 across the zone, at right angles to those planes. As a check, the sums were repeated with lines of half as many, and with a Fourier series that is smoother from one line to the next, each time with other random shifts. That changes the given tables of Seebeck coefficients and conductivities by 3% or less, with a coefficient's size taken as at least 86 μV/K and at most 500.", "A null Seebeck coefficient at one doping is where the Fermi level would lie over 0.5 eV beyond the gap, which wasn't calculated."]}, "run_times": {"this_property": ["r²SCAN single point, 2 runs (10 atoms): 10 s (144 k-points) and 12 s (49 k-points) on 4 vCPUs (Intel Xeon).", "r²SCAN single point with band energies, 2 runs (10 atoms, 49 k-points): 10 s (bands at 8 k-points) and 36 s (bands at 34 k-points) on 4 vCPUs.", "r²SCAN+SOC single point with band energies, 9 runs (10 atoms, 49 k-points): from 14 s (bands at 6 k-points) to 53 s (bands at 81 k-points) on 16 vCPUs, summing to 5.4 min.", "r²SCAN+SOC single point with band energies (10 atoms, 49 k-points, bands at 2 k-points): 24 s on 4 vCPUs (AMD EPYC).", "Gaussian-process model of a hybrid's correction to the bands, 3 runs: 2 to 3 s each on 4 vCPUs (AMD EPYC), summing to 7 s.", "HSE06+SOC single point with band energies, 3 runs (10 atoms, 25 k-points, light settings): from 3.3 min (bands at 9 k-points) to 4.9 min (bands at 12 k-points) on 16 vCPUs (AMD EPYC), summing to 12 min.", "BoltzTraP2, band interpolation and Boltzmann transport, 3 runs (10 atoms, 14 bands): from 10 s (305 irreducible k-points) to 25 s (580 irreducible k-points) on 4 vCPUs (AMD EPYC), summing to 50 s.", "Together these used 4.7 vCPU-hours."]}}